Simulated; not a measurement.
{"material": "rutile TiO₂ with 1 Zn for Ti and 1 interstitial Zn in 16 formula units, in the lowest arrangement found, stress-free", "wanted": "its energy against competing phases", "series": ["rutile TiO₂ with 1 M for Ti and 1 interstitial M in 16 formula units, in the lowest arrangement found, stress-free: M changes", "rutile TiO₂ with 1 Zn for Ti in 16 formula units, made neutral, in the lowest arrangement found, stress-free: what makes it neutral changes", "rutile TiO₂ with n times 1 Zn for Ti and 1 interstitial Zn, in the lowest arrangement found, stress-free: the share changes"], "method": "Plane-wave PAW DFT in VASP 6.6.1 (a patched build, r10), at 0 K and without spin, in a neutral periodic cell, Ti₁₅Zn₂O₃₂. It has a cutoff of 600 eV, mostly the GW potentials, a correction for Pulay stress, and 8 k-points, moved a quarter of a step off Γ. The learned potential PET-MAD relaxed all 5 distinct arrangements of the added and missing atoms. It then searched for distortions from 184 shaken starts, and PBEsol relaxed its lowest 4 minima and went on from the lowest. The arrangements had two searches, of which the second and longer favoured symmetric ones, and replaced the first only if PBEsol put it 3 meV per formula unit lower. Each functional relaxed the atoms and the lattice itself, and went on downhill wherever a vibration at Γ was unstable, alone or with a strain, whose stiffness was taken from the learned potential. So only distortions with this cell's period were tried. Each other phase has its own search and relaxations, in a cell and on a k-mesh of its own. HSE06's energies are for the r²SCAN+rVV10 structures, as PBEsol's on a fine k-mesh plus the hybrid's change from it on a coarse one.", "definitions": "A formula unit is that of the undoped host, TiO₂, with its share of any added or missing atoms. Energies have no zero-point or thermal part, and no surfaces. A cell's framework is the bonds of the cations on Ti's sites, up to 1.3 times each one's mean length. The cell counts as its phase while it keeps most of the ideal framework's bonds, gains few others, and keeps roughly its shape, so it may be tilted, distorted, or rebuilt around a dopant. Coordinations are Hoppe's effective ones.", "known_errors": ["Against measurements, where the first method is judged by marks that were set beforehand.", "The enthalpy from undoped rutile to anatase, brookite and α-PbO₂-type TiO₂, in r²SCAN+rVV10, PBEsol, the LDA and HSE06: 3 changes are off by 169%, 287%, 240% and 305% of their mean size (mark 50%); the sign is right in 0, 0, 0 and 0 of 3 (mark 100%). That misses.", "Every method here puts undoped anatase, brookite and α-PbO₂-type TiO₂ below rutile, though all three are measured to lie above it.", "In four cases, finer k-meshes moved these energies by up to 1.5 meV per formula unit (6% of that difference), and HSE06's by up to 4 meV (1% of that one).", "A doped cell is one arrangement, and not an average over them. So the arrangement, and the cell's shape, can decide the sign of a change, and of a trend with the share.", "The learned potential slightly favours polar forms. Of the first 135 cells that were searched again from another seed, two ended lower, by 1 and 4 meV per formula unit. "], "the anatase phase's energy over the rutile one's, in meV per formula unit": {"r²SCAN+rVV10": 12.2, "PBEsol": -40.5, "LDA": -15.1, "HSE06": -72.9, "methods_agree_on_the_sign": "no"}, "changes": {"from": "rutile TiO₂, stress-free", "the anatase phase's energy over the rutile one's, in meV per formula unit": {"r²SCAN+rVV10": 16.5, "PBEsol": 22.3, "LDA": 19.5, "HSE06": 18.4, "methods_agree_on_the_sign": "yes"}}, "each_phase_in_r²SCAN+rVV10": {"rutile": {"space_group": "Cm", "a_b_c_A": [4.6, 4.693, 2.95], "volume_per_formula_unit_A3": 31.85, "mean_bond_A_and_coordination": {"Ti": [1.947, 5.6], "Zn": [1.999, 4.7]}, "framework's_bonds": {"ideal": 96, "lost": 0, "new": 0}, "largest_shift_from_an_ideal_site_A": 0.46, "HSE06_gap_eV": 3.39}, "anatase": {"space_group": "Pmm2", "a_b_c_A": [3.828, 3.797, 9.505], "volume_per_formula_unit_A3": 34.54, "mean_bond_A_and_coordination": {"Zn": [2.018, 5.1], "Ti": [1.946, 5.8]}, "framework's_bonds": {"ideal": 96, "lost": 0, "new": 0}, "largest_shift_from_an_ideal_site_A": 0.38, "HSE06_gap_eV": 3.5}}, "run_times": ["a search with the learned potential PET-MAD, 2 runs (49 atoms): 303 to 345 s each on 16 vCPUs (AMD EPYC).", "a search with the learned potential PET-MAD, 2 runs (49 atoms): 416 to 427 s each on 32 vCPUs (AMD EPYC).", "PBEsol relaxation in VASP, 13 runs (49 atoms): 328 to 1,255 s each on 32 vCPUs (AMD EPYC, Intel Xeon).", "PBEsol forces on displaced atoms in VASP, 22 runs (49 atoms): 1,295 to 5,842 s each on 32 vCPUs (AMD EPYC, Intel Xeon).", "r²SCAN+rVV10 relaxation in VASP, 2 runs (49 atoms): 2,289 to 3,251 s each on 32 vCPUs (AMD EPYC, Intel Xeon).", "PBEsol permittivity and Born charges by perturbation theory in VASP, 3 runs (49 atoms): 1,838 to 3,620 s each on 32 vCPUs (AMD EPYC, Intel Xeon).", "r²SCAN+rVV10 forces on displaced atoms in VASP, 12 runs (49 atoms): 935 to 3,437 s each on 32 vCPUs (AMD EPYC, Intel Xeon).", "r²SCAN+rVV10 forces on a crystal that slides across the grid in VASP, 4 runs (49 atoms): 2,305 to 6,690 s each on 16 vCPUs (Intel Xeon).", "r²SCAN+rVV10 relaxation under constant forces in VASP, 2 runs (49 atoms): 1,793 to 3,071 s each on 32 vCPUs (AMD EPYC, Intel Xeon).", "r²SCAN+rVV10 levels on a fine mesh in VASP (49 atoms): 1,837 s on 32 vCPUs (AMD EPYC).", "PBEsol relaxation under constant forces in VASP (49 atoms): 1,200 s on 32 vCPUs (AMD EPYC).", "PBEsol levels on a fine mesh in VASP, 3 runs (49 atoms): 578 to 968 s each on 32 vCPUs (AMD EPYC, Intel Xeon).", "LDA relaxation in VASP, 2 runs (49 atoms): 677 to 708 s each on 32 vCPUs (AMD EPYC, Intel Xeon).", "LDA forces on displaced atoms in VASP, 7 runs (49 atoms): 316 to 1,497 s each on 32 vCPUs (AMD EPYC, Intel Xeon).", "LDA permittivity and Born charges by perturbation theory in VASP (49 atoms): 3,618 s on 32 vCPUs (AMD EPYC).", "LDA relaxation under constant forces in VASP (49 atoms): 578 s on 32 vCPUs (Intel Xeon).", "LDA levels on a fine mesh in VASP (49 atoms): 878 s on 32 vCPUs (AMD EPYC).", "HSE06 single point in VASP, 2 runs (49 atoms): 1,672 to 1,963 s each on 32 vCPUs (AMD EPYC, Intel Xeon).", "dielectric-dependent hybrid single point in VASP (49 atoms): 1,817 s on 32 vCPUs (AMD EPYC)."]}